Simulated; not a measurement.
{"material": "amorphous SiO₂/largely crystalline HfO₂ with an oxide layer of 75% Ca and 25% Sr", "family": "dipole layers between amorphous silica and largely crystalline hafnia", "design": {"dopant": "Sr", "codopant": "Ca", "share": 75}, "added_cations_1e14_per_cm2": {"Ca": 5.44, "Sr": 1.81}, "method": "Learned potentials made this structure. NEP89 quenched the two films, and PET-MAD relaxed them, and then, with every mass set to 25 u, melted the middle of the stack at 5000 K, held it at 3200 K for 4.5 ps, cooled it to 1400 K in 9 ps and then to 100 K, and relaxed it. r²SCAN at 500 eV (PAW, Γ point, dipole correction) then relaxed it for up to 12 steps, towards 0.12 eV/Å. Atoms tagged 0 stayed where the potentials put them, and those tagged 2 moved as one body. The undoped stacks' and crystalline oxides' values were calculated beforehand in the DFT code, with the same PAW files. A threshold shift is the vacuum step of a blank, which is the same stack with a layer of HfO₂, less this stack's.", "check_against_measurements": "This method missed its check: for six elements, differences between mean shifts were 0.32 V off, where 0.25 was allowed and predicting no change gives 0.44. That supports a large change's direction, and not its size. The other quantities are unchecked. No measured shift was compared for Ca. Measured with Sr alone, in other stacks: the most negative of five caps of unknown dose (Kirsch et al., Applied Physics Letters, 2008), whose shifts were 0.25 to 0.6 V in size (Sivasubramani et al., VLSI Symposium 2007).", "limits": "There is no silicon channel, gate metal or fixed charge, and the layer was put at the interface by hand. The potentials have no explicit long-range electrostatics. PET-MAD's energies favour large dipoles more than r²SCAN's do, so it probably exaggerates differences between layers. The slab's free faces can set its gap. The melt's height is fixed by an assumed volume for each oxide, which the added thickness mostly repeats.", "note": "This is one small glass. Its step scatters from glass to glass by 0.6 to 1.2 V, depending on the layer, so only the mean of many is a prediction. A state's shares are as the DFT code divides it among the atoms, and another division would give other shares.", "zero_of_the_shifts": "The blank only adds HfO₂ to HfO₂, which should shift nothing, yet its vacuum step lies 0.26 ± 0.05 V from that of the stack with no layer, for an unknown cause. So the zero of these shifts is unsure by about that much, and those from the blank were mostly more negative than the measured ones.", "threshold_shift_of_all_cells_V": {"mean": -0.994, "standard_error": 0.088, "cells": 128, "mean_from_the_stack_with_no_layer": -0.729}, "r2SCAN": {"vacuum_step_hafnia_less_silica_eV": -1.829, "slab_gap_eV": 3.215, "highest_filled_state_shares": {"O": 0.94, "Si": 0.03, "Hf": 0.0, "Ca": 0.02, "Sr": 0.0}, "lowest_empty_state_shares": {"O": 0.41, "Si": 0.0, "Hf": 0.58, "Ca": 0.0, "Sr": 0.0}, "threshold_shift_V": 0.878, "largest_force_left_eV_per_angstrom": 0.04, "dopants": {"Ca": {"effective_coordination_number": 5.02, "oxygen_bond_angstrom": 2.33, "share_of_its_oxygens_on_Si": 0.64, "share_of_its_oxygens_on_Hf": 0.56}, "Sr": {"effective_coordination_number": 6.12, "oxygen_bond_angstrom": 2.582, "share_of_its_oxygens_on_Si": 0.08, "share_of_its_oxygens_on_Hf": 0.92}}, "Si_O_Si_bridges": 41, "oxygens_on_one_Si": 14, "O_O_bonds": 0}, "structure_from_the_learned_potentials": {"cell_angstrom": [10.5, 10.5, 29.0], "elements": "O O O O Si O O Si O O O Si O O Si O O Si O O O O O O O O O O Si O Si O Si O O Si O Si O O O O Si O Si O O Si O O Si Si Si O O Si O O O O O Si Si O Si Si O Si Si Si O O O O O O O O O O Hf Hf Hf Hf Hf O Hf O O Hf Hf O O O O O O O O Hf O O O Hf Hf O Hf O O Hf Hf O Hf O O Hf O O O O O O Hf O O Hf Hf Hf O O Hf Hf Hf O Hf O O O O O O O O O Ca Ca Ca O O O Ca Ca O Sr O O Ca O O Sr", "tags": "0100001010110000100011001011011001110111011010101010100011111110001101102121212122212111221212222211221212211112222121111221121121112222111112211111111111111111", "positions_angstrom": [[1.927, 1.31, 7.888], [7.087, 6.085, 12.696], [3.949, 4.829, 6.117], [0.362, 1.265, 5.767], [1.901, 1.433, 6.255], [4.692, 8.739, 5.633], [3.799, 7.153, 11.979], [2.369, 4.428, 6.247], [0.672, 1.275, 12.712], [0.579, 6.617, 7.691], [9.683, 5.766, 12.609], [2.911, 6.036, 12.781], [9.398, 4.539, 7.468], [5.057, 4.369, 8.318], [8.849, 8.543, 6.312], [2.846, 0.21, 5.741], [10.181, 8.146, 10.171], [0.757, 1.27, 9.004], [10.086, 7.746, 5.591], [2.122, 8.178, 6.112], [9.028, 2.326, 11.696], [0.698, 3.785, 12.181], [7.41, 8.107, 5.68], [7.438, 3.297, 8.693], [4.733, 3.337, 10.747], [5.612, 6.641, 6.926], [4.749, 7.81, 9.568], [2.244, 8.048, 9.927], [5.364, 5.053, 6.887], [2.726, 0.92, 15.342], [4.384, 3.189, 12.36], [6.166, 9.104, 7.751], [8.04, 3.655, 7.216], [3.635, 4.576, 12.846], [0.054, 5.132, 9.876], [8.734, 8.202, 9.486], [9.86, 1.13, 8.2], [0.122, 2.336, 11.641], [3.423, 2.015, 12.783], [0.728, 2.395, 10.122], [2.357, 2.89, 5.693], [7.967, 9.546, 9.996], [6.37, 2.981, 14.633], [6.804, 4.389, 6.406], [3.763, 1.806, 16.217], [1.598, 4.3, 7.702], [1.561, 6.125, 11.839], [5.981, 8.136, 6.443], [6.355, 8.258, 11.621], [1.528, 5.65, 5.492], [6.692, 9.725, 11.021], [9.491, 1.085, 6.613], [4.776, 4.72, 9.838], [8.904, 10.156, 6.161], [3.611, 9.394, 7.939], [0.962, 7.053, 6.173], [2.408, 6.41, 14.235], [7.983, 6.913, 10.126], [5.881, 5.621, 10.557], [1.029, 10.388, 9.832], [5.87, 3.02, 13.066], [6.823, 6.728, 11.257], [3.498, 7.164, 10.352], [8.875, 8.168, 7.887], [4.966, 9.235, 8.83], [0.256, 5.11, 8.206], [3.4, 5.593, 9.917], [0.261, 5.218, 11.502], [3.306, 9.262, 6.339], [1.03, 8.936, 10.531], [5.445, 10.253, 10.01], [8.444, 2.309, 6.393], [2.595, 6.653, 23.446], [9.873, 1.254, 17.769], [2.59, 1.403, 23.449], [7.501, 10.123, 17.802], [6.092, 9.093, 23.504], [0.137, 3.799, 17.758], [4.34, 1.443, 21.494], [7.804, 5.587, 17.662], [9.593, 5.282, 21.974], [4.343, 2.696, 23.079], [0.844, 7.945, 23.076], [0.664, 0.023, 16.04], [7.841, 7.946, 23.076], [1.197, 9.951, 17.863], [0.85, 0.928, 19.228], [9.612, 5.786, 19.658], [7.842, 1.446, 21.494], [0.843, 2.695, 23.077], [2.48, 4.36, 18.116], [2.593, 9.093, 23.508], [8.692, 7.223, 15.036], [0.844, 4.167, 21.688], [0.839, 1.444, 21.492], [2.593, 3.844, 23.506], [9.591, 6.65, 23.446], [7.84, 6.695, 21.492], [2.925, 3.202, 16.432], [5.482, 9.475, 18.1], [6.091, 6.652, 23.446], [9.593, 3.841, 23.5], [9.588, 0.122, 19.935], [2.595, 0.032, 21.98], [9.89, 5.586, 17.482], [6.092, 1.403, 23.449], [6.092, 5.282, 21.975], [5.928, 0.494, 19.665], [0.074, 1.852, 15.286], [8.119, 8.63, 16.439], [4.025, 1.659, 19.436], [7.842, 9.418, 21.688], [6.093, 0.032, 21.979], [9.593, 9.09, 23.5], [6.093, 3.844, 23.503], [7.954, 1.036, 19.067], [4.34, 6.693, 21.489], [9.491, 4.62, 15.61], [6.123, 5.476, 19.811], [1.325, 6.182, 17.451], [9.124, 7.771, 17.954], [4.342, 4.166, 21.689], [4.342, 7.944, 23.076], [5.187, 2.312, 15.552], [4.26, 0.851, 17.506], [7.843, 2.696, 23.077], [8.259, 5.55, 14.168], [7.783, 6.646, 19.343], [4.343, 9.416, 21.69], [2.705, 5.574, 19.818], [9.26, 2.731, 16.507], [4.451, 6.627, 19.333], [9.594, 0.031, 21.977], [0.846, 9.418, 21.69], [2.593, 5.281, 21.976], [7.842, 4.168, 21.687], [1.177, 9.021, 12.117], [7.78, 2.219, 14.912], [9.29, 9.895, 15.465], [4.111, 5.69, 17.588], [6.232, 8.012, 19.25], [9.593, 1.399, 23.449], [0.842, 6.692, 21.492], [2.63, 0.146, 19.924], [0.436, 7.615, 13.669], [8.818, 0.834, 13.442], [2.493, 10.482, 13.159], [6.993, 0.359, 12.075], [7.667, 2.612, 17.921], [6.671, 4.513, 15.095], [7.14, 2.295, 10.518], [1.75, 2.966, 14.199], [2.088, 2.509, 19.061], [3.084, 7.531, 16.2], [6.047, 8.599, 16.405], [3.795, 8.34, 18.472], [6.019, 4.266, 17.495], [1.491, 9.112, 14.97], [4.377, 3.422, 18.785], [0.994, 7.849, 19.341]]}, "structure_after_r2SCAN": {"cell_angstrom": [10.5, 10.5, 29.0], "elements": "O O O O Si O O Si O O O Si O O Si O O Si O O O O O O O O O O Si O Si O Si O O Si O Si O O O O Si O Si O O Si O O Si Si Si O O Si O O O O O Si Si O Si Si O Si Si Si O O O O O O O O O O Hf Hf Hf Hf Hf O Hf O O Hf Hf O O O O O O O O Hf O O O Hf Hf O Hf O O Hf Hf O Hf O O Hf O O O O O O Hf O O Hf Hf Hf O O Hf Hf Hf O Hf O O O O O O O O O Ca Ca Ca O O O Ca Ca O Sr O O Ca O O Sr", "tags": "0100001010110000100011001011011001110111011010101010100011111110001101102121212122212111221212222211221212211112222121111221121121112222111112211111111111111111", "positions_angstrom": [[1.927, 1.31, 7.888], [7.007, 6.236, 12.665], [3.949, 4.829, 6.117], [0.362, 1.265, 5.767], [1.901, 1.433, 6.255], [4.692, 8.739, 5.633], [3.794, 7.23, 11.937], [2.369, 4.428, 6.247], [0.67, 1.378, 12.629], [0.579, 6.617, 7.691], [9.653, 5.895, 12.544], [2.884, 6.148, 12.751], [9.398, 4.539, 7.468], [5.057, 4.369, 8.318], [8.849, 8.543, 6.312], [2.846, 0.21, 5.741], [10.15, 8.179, 10.196], [0.757, 1.27, 9.004], [10.086, 7.746, 5.591], [2.122, 8.178, 6.112], [9.038, 2.489, 11.634], [0.702, 3.899, 12.125], [7.41, 8.107, 5.68], [7.438, 3.297, 8.693], [4.672, 3.407, 10.697], [5.612, 6.641, 6.926], [4.753, 7.818, 9.565], [2.221, 8.099, 9.887], [5.364, 5.053, 6.887], [2.726, 1.194, 15.228], [4.391, 3.323, 12.309], [6.166, 9.104, 7.751], [8.04, 3.655, 7.216], [3.612, 4.687, 12.818], [0.035, 5.189, 9.856], [8.717, 8.252, 9.477], [9.86, 1.13, 8.2], [0.127, 2.456, 11.572], [3.466, 2.136, 12.751], [0.751, 2.454, 10.067], [2.357, 2.89, 5.693], [7.973, 9.616, 9.956], [6.423, 3.21, 14.505], [6.804, 4.389, 6.406], [3.806, 2.089, 16.043], [1.598, 4.3, 7.702], [1.546, 6.226, 11.802], [5.981, 8.136, 6.443], [6.329, 8.386, 11.593], [1.528, 5.65, 5.492], [6.699, 9.835, 10.964], [9.491, 1.085, 6.613], [4.738, 4.784, 9.806], [8.904, 10.156, 6.161], [3.611, 9.394, 7.939], [0.962, 7.053, 6.173], [2.386, 6.536, 14.201], [7.914, 6.988, 10.093], [5.839, 5.672, 10.553], [1.017, 10.421, 9.855], [5.921, 3.231, 12.936], [6.744, 6.842, 11.213], [3.465, 7.21, 10.317], [8.875, 8.168, 7.887], [4.966, 9.235, 8.83], [0.256, 5.11, 8.206], [3.358, 5.647, 9.865], [0.241, 5.329, 11.466], [3.306, 9.262, 6.339], [1.012, 8.963, 10.527], [5.419, 10.296, 9.978], [8.444, 2.309, 6.393], [2.663, 7.072, 23.23], [9.912, 1.67, 17.635], [2.659, 1.823, 23.233], [7.555, 10.507, 17.575], [6.161, 9.512, 23.289], [0.272, 4.165, 17.568], [4.408, 1.862, 21.279], [7.87, 6.072, 17.414], [9.662, 5.701, 21.759], [4.411, 3.115, 22.863], [0.912, 8.364, 22.86], [0.753, 0.319, 15.868], [7.91, 8.365, 22.86], [1.247, 10.363, 17.704], [0.909, 1.364, 19.05], [9.658, 6.124, 19.461], [7.91, 1.865, 21.278], [0.912, 3.114, 22.861], [2.558, 4.732, 17.901], [2.662, 9.512, 23.292], [8.714, 7.543, 14.86], [0.913, 4.586, 21.472], [0.907, 1.863, 21.277], [2.662, 4.264, 23.29], [9.66, 7.069, 23.231], [7.908, 7.114, 21.276], [3.016, 3.511, 16.24], [5.536, 9.862, 17.901], [6.16, 7.071, 23.231], [9.662, 4.26, 23.284], [9.656, 0.51, 19.738], [2.664, 0.451, 21.764], [9.99, 5.932, 17.338], [6.161, 1.822, 23.233], [6.161, 5.701, 21.76], [5.999, 0.879, 19.465], [0.119, 2.151, 15.141], [8.155, 8.949, 16.275], [4.096, 2.046, 19.238], [7.911, 9.838, 21.473], [6.161, 0.451, 21.763], [9.662, 9.509, 23.284], [6.162, 4.263, 23.287], [8.029, 1.411, 18.846], [4.409, 7.112, 21.274], [9.558, 4.953, 15.472], [6.209, 5.873, 19.589], [1.392, 6.576, 17.246], [9.21, 8.193, 17.805], [4.411, 4.585, 21.473], [4.411, 8.363, 22.861], [5.235, 2.491, 15.355], [4.3, 1.172, 17.343], [7.912, 3.115, 22.861], [8.259, 5.82, 14.087], [7.861, 7.069, 19.138], [4.411, 9.836, 21.474], [2.785, 5.956, 19.601], [9.322, 3.076, 16.31], [4.528, 7.012, 19.121], [9.663, 0.45, 21.761], [0.915, 9.837, 21.474], [2.662, 5.7, 21.76], [7.911, 4.587, 21.472], [1.201, 9.08, 12.102], [7.85, 2.484, 14.756], [9.37, 10.169, 15.312], [4.201, 6.064, 17.384], [6.295, 8.411, 19.056], [9.662, 1.818, 23.233], [0.91, 7.112, 21.276], [2.688, 0.552, 19.717], [0.441, 7.788, 13.704], [8.84, 0.99, 13.35], [2.499, 10.632, 13.027], [7.019, 0.485, 11.998], [7.727, 3.005, 17.722], [6.691, 4.734, 15.005], [7.094, 2.476, 10.579], [1.809, 3.198, 14.079], [2.176, 2.925, 18.894], [3.307, 7.857, 15.951], [6.072, 8.95, 16.216], [3.851, 8.71, 18.257], [6.127, 4.664, 17.353], [1.571, 9.346, 14.875], [4.458, 3.793, 18.566], [1.131, 8.279, 19.099]]}, "run_times": ["melt and quench of 2 cells with the learned potential PET-MAD, 64 runs (160 atoms): 1,913 to 5,039 s each on 4 vCPUs (AMD EPYC, Intel Xeon).", "r²SCAN relaxation, 128 runs (160 atoms): 140 to 830 s each on 16 vCPUs (AMD EPYC, Intel Xeon).", "HSE06 single point, 4 runs (160 atoms): 437 to 638 s each on 16 vCPUs (AMD EPYC)."]}